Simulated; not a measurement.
{"material": "amorphous Ta₀.₉Si₀.₁O₂.₄₅ on monolayer MoTe₂", "family": "amorphous insulators on monolayer channels", "design": {"channel": "MoTe2", "host": "Ta", "guest": "Si", "share": 0.1, "nitrogen": 0}, "what": "one periodic stack of amorphous Ta₀.₉Si₀.₁O₂.₄₅ and monolayer MoTe₂, with two interfaces", "formula": "Mo12Ta36H8O102Si4Te24", "method": "A stack is periodic, with one perfect trigonal prismatic sheet of 12 formula units between the two faces of a film of the insulator. The film was melted and quenched alone by the learned potential PET-MAD, with every mass set to 25 u, and four hydrogens on each face, which extra anions balance (two H₂O in an oxide). Restraints kept it within 21 Å, the anions apart, and each hydrogen on an anion near its face. That potential, with D3's dispersion, laid the sheet on the film and set the stack's height. Then r²SCAN+rVV10 relaxed its atoms for up to about eight steps at Γ, and r²SCAN at one other k-point lined up the sheet and the film's middle by the potentials at their atoms. The insulator's edges are medians over 6 cells of the glass alone, which PET-MAD quenched and r²SCAN relaxed. They are from PBE0 with 1/ε∞ of exact exchange, in one snapshot of PET-MAD's zero-point and 300 K vibrations. The sheet is cut from the 2H crystal, as r²SCAN+rVV10 relaxes that. Its edges are the free sheet's in HSE06, each moved as spin–orbit coupling moves r²SCAN's. The code is our DFT code, but for the crystal, the spin–orbit shifts and the glass's ε∞, which are VASP's.", "check_against_measurements": {"summary": "This method failed its check, against 20 barriers for holes by photoemission on MoS₂ and WS₂ of one or more layers. A change of insulator was 1.31 eV off (root mean square), where 0.5 was allowed and predicting no change gives 1.28. The values were 1.0 eV off, and the worst, one each of TiO₂ and ZnO, 2.5 eV. Three changes of channel on silica were 0.95 eV off, against 0.57. Six conduction edges by internal photoemission were from 0.4 eV too low to 1.4 eV too high. These figures are from before hydrogen was tethered to the anions in the melt. The channel's gap, which the barrier for electrons subtracts, is unchecked, as are the density, the permittivity and the bonds.", "properties": {}}, "caveats": ["The barriers rest on the dipoles of the film's faces, which the potential and the assumed amount of hydrogen set, and the standard errors leave that out. The potential feels no long-range field, and nothing keeps a film unpolarised. So a stack's barriers are for the film's middle, between faces whose own can differ by 2 eV. An insulator that is grown on a sheet may meet it quite differently, and its screening of the sheet's gap isn't included.", "A stack has a gap if r²SCAN gives it over 0.3 eV at its one k-point. The others are averaged in, and the mean is unsound if they are the majority.", "By our own rule, a cell is partly crystallised if its cations' strongest Bragg peak is over half a perfect crystal's. Glassy ones have 0.15 to 0.4 of it, and some lie between.", "The hybrid's gaps of these glasses can miss those of real films by about 2 eV either way. Silica's is 9.9 eV against a measured 8.9 (Afanas'ev and Stesmans, 2000).", "The quick quench leaves defects in some films, such as molecules of water, or silicon with under four anions."], "this_stack": {"electron_barrier_ev": 0.731, "hole_barrier_ev": 3.683, "r2scan_gap_at_one_k_point_ev": 1.384}, "mean_of_all_stacks": {"electron_barrier_ev": 0.47, "hole_barrier_ev": 3.946, "percent_with_a_gap": 93.75}, "partly_crystallised": false, "strongest_bragg_peak_of_the_cations": 0.235, "closest_pair_across_without_hydrogen": {"atoms": "Te–O", "angstrom": 3.18}, "hydrogens_on_no_anion": 0, "oxygens_with_two_or_more_hydrogens": 1, "silicons_with_under_four_anions": 0, "quench_ps": 14.1, "structure_from_learned_potential": {"lattice_angstrom": [[12.271, 0.0, 0.0], [-6.135, 10.627, 0.0], [0.0, 0.0, 28.085]], "sites_fractional": [["Mo", 0.1637, 0.6633, 0.066], ["Te", 0.829, 0.3297, 0.0018], ["Te", 0.8292, 0.3305, 0.1285], ["Mo", 0.3293, 0.9959, 0.0656], ["Te", 0.9975, 0.6643, 0.0022], ["Te", 0.9966, 0.6644, 0.1295], ["Mo", 0.1618, 0.1617, 0.0663], ["Te", 0.8275, 0.8286, 0.0015], ["Te", 0.8296, 0.8308, 0.1296], ["Mo", 0.3289, 0.4956, 0.067], ["Te", 0.9965, 0.1629, 0.0015], ["Te", 0.9954, 0.1629, 0.1293], ["Mo", 0.4959, 0.8295, 0.0659], ["Te", 0.1643, 0.4962, 0.0018], ["Te", 0.1618, 0.4958, 0.13], ["Mo", 0.497, 0.3292, 0.0666], ["Te", 0.1624, 0.9963, 0.0016], ["Te", 0.1609, 0.9937, 0.129], ["Mo", 0.6623, 0.6632, 0.0662], ["Te", 0.3299, 0.3289, 0.0042], ["Te", 0.3289, 0.3274, 0.1307], ["Mo", 0.8291, 0.9965, 0.0654], ["Te", 0.4944, 0.6607, 0.0023], ["Te", 0.4961, 0.6635, 0.1303], ["Mo", 0.6616, 0.1618, 0.0657], ["Te", 0.3297, 0.829, 0.0017], ["Te", 0.3298, 0.8302, 0.1299], ["Mo", 0.8298, 0.4977, 0.0656], ["Te", 0.4961, 0.1631, 0.0018], ["Te", 0.4951, 0.1616, 0.13], ["Mo", 0.9949, 0.8296, 0.0653], ["Te", 0.6624, 0.4965, 0.0019], ["Te", 0.6636, 0.4971, 0.13], ["Mo", 0.9967, 0.3298, 0.0653], ["Te", 0.662, 0.9955, 0.0015], ["Te", 0.6624, 0.9961, 0.1298], ["O", 0.0456, 0.7833, 0.3773], ["O", 0.4454, 0.3026, 0.6318], ["O", 0.2024, 0.014, 0.4721], ["Ta", 0.577, 0.4701, 0.5155], ["O", 0.7667, 0.9447, 0.3847], ["O", 0.7191, 0.5816, 0.4718], ["O", 0.9673, 0.8914, 0.768], ["Ta", 0.9268, 0.7958, 0.3197], ["O", 0.3784, 0.0627, 0.6072], ["O", 0.0619, 0.765, 0.5523], ["Ta", 0.1935, 0.7031, 0.5384], ["O", 0.5458, 0.7566, 0.6247], ["O", 0.6898, 0.8969, 0.5505], ["Ta", 0.2522, 0.2624, 0.8692], ["O", 0.9293, 0.5369, 0.8975], ["O", 0.9947, 0.8701, 0.2619], ["O", 0.8822, 0.4548, 0.6229], ["Si", 0.9813, 0.4248, 0.5972], ["Ta", 0.9743, 0.9361, 0.8315], ["O", 0.3212, 0.5672, 0.8332], ["Ta", 0.6718, 0.8256, 0.3377], ["O", 0.128, 0.0718, 0.853], ["O", 0.4378, 0.7248, 0.7099], ["O", 0.957, 0.9059, 0.4493], ["O", 0.6467, 0.4452, 0.5718], ["O", 0.7228, 0.1137, 0.5084], ["O", 0.6931, 0.9829, 0.8283], ["Ta", 0.653, 0.7452, 0.5764], ["O", 0.1922, 0.1996, 0.3074], ["O", 0.2066, 0.9513, 0.3102], ["Ta", 0.8342, 0.8168, 0.7188], ["O", 0.0302, 0.4058, 0.8224], ["O", 0.1401, 0.9742, 0.6263], ["O", 0.3092, 0.8918, 0.3909], ["O", 0.281, 0.8141, 0.5904], ["Ta", 0.9531, 0.2324, 0.8389], ["Ta", 0.6464, 0.5712, 0.4122], ["O", 0.534, 0.3297, 0.4783], ["O", 0.005, 0.0818, 0.2447], ["O", 0.2844, 0.2688, 0.4708], ["O", 0.9344, 0.5328, 0.401], ["O", 0.5168, 0.9668, 0.576], ["O", 0.3217, 0.8438, 0.7624], ["O", 0.0991, 0.3562, 0.7211], ["O", 0.0082, 0.8036, 0.8553], ["O", 0.6824, 0.4609, 0.6638], ["O", 0.5398, 0.7018, 0.8847], ["Ta", 0.9331, 0.0164, 0.4136], ["O", 0.4284, 0.9283, 0.6661], ["Ta", 0.7834, 0.0386, 0.763], ["O", 0.9253, 0.3438, 0.4535], ["O", 0.9661, 0.7051, 0.4637], ["O", 0.8753, 0.2245, 0.7729], ["O", 0.9683, 0.9465, 0.3476], ["O", 0.7317, 0.8506, 0.7702], ["Ta", 0.3233, 0.6442, 0.3475], ["O", 0.3299, 0.4118, 0.9045], ["Ta", 0.4613, 0.5338, 0.8549], ["O", 0.2883, 0.7518, 0.304], ["Ta", 0.1959, 0.8084, 0.3388], ["Ta", 0.2817, 0.1464, 0.6184], ["O", 0.2156, 0.8291, 0.4866], ["Ta", 0.3307, 0.9803, 0.4482], ["Ta", 0.1713, 0.3039, 0.3549], ["O", 0.1263, 0.4026, 0.3983], ["O", 0.2039, 0.7155, 0.8528], ["O", 0.9352, 0.0774, 0.812], ["Ta", 0.3004, 0.6897, 0.8048], ["Ta", 0.428, 0.6436, 0.4759], ["Ta", 0.1841, 0.3579, 0.6572], ["O", 0.0969, 0.5546, 0.574], ["O", 0.1822, 0.5866, 0.7574], ["O", 0.6544, 0.6935, 0.7034], ["O", 0.8528, 0.6708, 0.7178], ["O", 0.4754, 0.0153, 0.231], ["O", 0.0633, 0.2529, 0.517], ["O", 0.3472, 0.3549, 0.8189], ["O", 0.4798, 0.7978, 0.7996], ["O", 0.9214, 0.4673, 0.7157], ["O", 0.0397, 0.3702, 0.6359], ["Ta", 0.0286, 0.6625, 0.8519], ["O", 0.4219, 0.4062, 0.5432], ["Ta", 0.4107, 0.2991, 0.4274], ["O", 0.1924, 0.21, 0.6598], ["O", 0.0832, 0.1634, 0.3968], ["Ta", 0.8597, 0.5477, 0.6739], ["O", 0.8194, 0.6572, 0.3804], ["Ta", 0.143, 0.0498, 0.2725], ["O", 0.0239, 0.695, 0.3007], ["O", 0.4713, 0.0022, 0.4808], ["O", 0.5534, 0.8251, 0.4724], ["O", 0.2527, 0.0971, 0.2264], ["O", 0.5685, 0.6292, 0.8048], ["Ta", 0.0607, 0.4984, 0.4247], ["Ta", 0.2416, 0.3324, 0.5281], ["O", 0.8884, 0.0915, 0.4605], ["O", 0.9079, 0.322, 0.5556], ["O", 0.3891, 0.1397, 0.415], ["O", 0.7563, 0.7506, 0.3055], ["O", 0.9889, 0.2297, 0.3209], ["O", 0.1711, 0.6382, 0.3759], ["O", 0.5703, 0.4776, 0.8802], ["Si", 0.3996, 0.9434, 0.6099], ["O", 0.0889, 0.256, 0.8755], ["O", 0.8198, 0.1911, 0.8815], ["O", 0.4985, 0.7607, 0.3274], ["O", 0.3508, 0.714, 0.5195], ["O", 0.569, 0.4125, 0.3868], ["O", 0.6229, 0.6979, 0.3861], ["Ta", 0.5839, 0.9568, 0.5166], ["O", 0.9728, 0.6927, 0.6392], ["Ta", 0.895, 0.1193, 0.2742], ["O", 0.5556, 0.5561, 0.6225], ["O", 0.626, 0.0123, 0.7373], ["O", 0.2325, 0.3881, 0.5931], ["O", 0.7997, 0.7422, 0.5833], ["O", 0.9751, 0.5872, 0.7971], ["Si", 0.5761, 0.4321, 0.6231], ["Ta", 0.0279, 0.4335, 0.7544], ["O", 0.8095, 0.8541, 0.8587], ["Ta", 0.0599, 0.8659, 0.4959], ["Ta", 0.4594, 0.8809, 0.7258], ["O", 0.3437, 0.4845, 0.6806], ["O", 0.4901, 0.5162, 0.4509], ["Ta", 0.5035, 0.6369, 0.6734], ["Ta", 0.9032, 0.2299, 0.5003], ["O", 0.347, 0.1977, 0.9029], ["O", 0.9041, 0.8656, 0.6584], ["Ta", 0.9886, 0.8355, 0.6046], ["O", 0.8329, 0.198, 0.2336], ["Si", 0.9399, 0.6649, 0.4094], ["Ta", 0.64, 0.8058, 0.8317], ["O", 0.3271, 0.3444, 0.3795], ["O", 0.2639, 0.4878, 0.3222], ["O", 0.2372, 0.1788, 0.562], ["O", 0.1245, 0.5848, 0.4793], ["O", 0.7483, 0.9717, 0.2924], ["O", 0.5631, 0.6427, 0.5245], ["O", 0.3734, 0.643, 0.4126], ["O", 0.0001, 0.9263, 0.5446], ["O", 0.2881, 0.4885, 0.4975], ["O", 0.8575, 0.0055, 0.7129], ["H", 0.0318, 0.6895, 0.2667], ["H", 0.4187, 0.0467, 0.2373], ["H", 0.862, 0.2692, 0.2124], ["H", 0.5545, 0.0757, 0.2448], ["H", 0.5386, 0.4015, 0.8986], ["H", 0.3205, 0.1106, 0.8973], ["H", 0.8657, 0.452, 0.89], ["H", 0.7469, 0.1096, 0.8721]]}, "structure_after_r2scan": {"lattice_angstrom": [[12.271, 0.0, 0.0], [-6.135, 10.627, 0.0], [0.0, 0.0, 28.085]], "sites_fractional": [["Mo", 0.0655, 0.5987, 0.0663], ["Te", 0.7323, 0.2683, 0.0021], ["Te", 0.7326, 0.2658, 0.1291], ["Mo", 0.2297, 0.9319, 0.0668], ["Te", 0.8976, 0.602, 0.004], ["Te", 0.8991, 0.601, 0.1305], ["Mo", 0.0659, 0.0988, 0.0666], ["Te", 0.7321, 0.7659, 0.0018], ["Te", 0.7305, 0.7669, 0.1302], ["Mo", 0.2309, 0.4329, 0.0655], ["Te", 0.8995, 0.0994, 0.0019], ["Te", 0.8977, 0.0991, 0.129], ["Mo", 0.3997, 0.7687, 0.0661], ["Te", 0.0659, 0.4338, 0.001], ["Te", 0.0659, 0.4328, 0.1302], ["Mo", 0.3992, 0.2676, 0.0664], ["Te", 0.0652, 0.9334, 0.002], ["Te", 0.0649, 0.9335, 0.1312], ["Mo", 0.565, 0.5991, 0.066], ["Te", 0.2308, 0.2643, 0.0024], ["Te", 0.232, 0.2677, 0.1304], ["Mo", 0.7301, 0.9323, 0.0655], ["Te", 0.3985, 0.6012, 0.0021], ["Te", 0.3982, 0.6001, 0.1296], ["Mo", 0.5665, 0.0981, 0.0656], ["Te", 0.231, 0.7664, 0.0023], ["Te", 0.2318, 0.7659, 0.1305], ["Mo", 0.7304, 0.4337, 0.067], ["Te", 0.3981, 0.0985, 0.0033], ["Te", 0.4001, 0.0995, 0.1294], ["Mo", 0.8991, 0.7694, 0.067], ["Te", 0.5651, 0.4327, 0.002], ["Te", 0.5641, 0.4336, 0.1309], ["Mo", 0.9007, 0.2683, 0.0654], ["Te", 0.5654, 0.9329, 0.0009], ["Te", 0.5662, 0.9335, 0.1304], ["O", 0.0676, 0.7949, 0.3768], ["O", 0.4728, 0.319, 0.6319], ["O", 0.2216, 0.0268, 0.4672], ["Ta", 0.6036, 0.4866, 0.5159], ["O", 0.7906, 0.9629, 0.3849], ["O", 0.742, 0.6008, 0.4717], ["O", 0.9968, 0.9116, 0.7673], ["Ta", 0.9469, 0.8096, 0.3196], ["O", 0.4058, 0.0782, 0.6078], ["O", 0.0847, 0.7771, 0.5513], ["Ta", 0.2177, 0.7201, 0.5382], ["O", 0.5633, 0.7672, 0.6231], ["O", 0.7117, 0.91, 0.5499], ["Ta", 0.2798, 0.2775, 0.8698], ["O", 0.9737, 0.5551, 0.8996], ["O", 0.0063, 0.8822, 0.2612], ["O", 0.908, 0.4731, 0.6218], ["Si", 0.008, 0.4419, 0.5978], ["Ta", 0.9997, 0.9487, 0.832], ["O", 0.3475, 0.5839, 0.8334], ["Ta", 0.6949, 0.8456, 0.3369], ["O", 0.1492, 0.082, 0.8551], ["O", 0.4644, 0.7398, 0.7099], ["O", 0.9755, 0.9168, 0.4495], ["O", 0.6726, 0.4592, 0.5717], ["O", 0.7459, 0.1286, 0.5086], ["O", 0.7191, 0.9981, 0.8276], ["Ta", 0.6765, 0.7597, 0.5765], ["O", 0.2122, 0.2156, 0.3056], ["O", 0.2171, 0.962, 0.3093], ["Ta", 0.8639, 0.837, 0.7187], ["O", 0.0675, 0.4178, 0.8218], ["O", 0.1685, 0.9888, 0.6253], ["O", 0.329, 0.908, 0.3892], ["O", 0.3053, 0.8292, 0.5904], ["Ta", 0.98, 0.2459, 0.8401], ["Ta", 0.6689, 0.5911, 0.4122], ["O", 0.5599, 0.348, 0.4781], ["O", 0.0193, 0.0986, 0.245], ["O", 0.3116, 0.2849, 0.4713], ["O", 0.9558, 0.5449, 0.4006], ["O", 0.5406, 0.9812, 0.575], ["O", 0.3452, 0.8574, 0.7607], ["O", 0.1237, 0.3673, 0.7217], ["O", 0.0271, 0.8105, 0.8519], ["O", 0.7094, 0.4777, 0.6641], ["O", 0.5674, 0.715, 0.884], ["Ta", 0.9554, 0.0305, 0.4139], ["O", 0.4559, 0.9404, 0.6655], ["Ta", 0.8092, 0.0552, 0.7632], ["O", 0.9492, 0.3614, 0.4562], ["O", 0.9887, 0.7178, 0.4632], ["O", 0.9016, 0.2417, 0.7736], ["O", 0.9928, 0.9596, 0.3486], ["O", 0.7613, 0.8679, 0.7705], ["Ta", 0.3442, 0.6583, 0.3473], ["O", 0.3633, 0.4273, 0.9045], ["Ta", 0.4867, 0.548, 0.8539], ["O", 0.3071, 0.763, 0.3037], ["Ta", 0.2162, 0.8238, 0.3367], ["Ta", 0.3093, 0.1627, 0.6186], ["O", 0.2408, 0.8486, 0.4872], ["Ta", 0.3545, 0.9971, 0.4462], ["Ta", 0.1905, 0.3162, 0.3535], ["O", 0.1451, 0.4151, 0.398], ["O", 0.2304, 0.7321, 0.8497], ["O", 0.9607, 0.0926, 0.8113], ["Ta", 0.3259, 0.7034, 0.8029], ["Ta", 0.4521, 0.6597, 0.4756], ["Ta", 0.2094, 0.3716, 0.659], ["O", 0.122, 0.5696, 0.5724], ["O", 0.2093, 0.5981, 0.7553], ["O", 0.6848, 0.7194, 0.7003], ["O", 0.8792, 0.6885, 0.7175], ["O", 0.4397, 0.0114, 0.2525], ["O", 0.0901, 0.2691, 0.5158], ["O", 0.3663, 0.3699, 0.8182], ["O", 0.506, 0.8155, 0.7979], ["O", 0.9478, 0.4825, 0.7149], ["O", 0.0704, 0.3944, 0.6374], ["Ta", 0.0542, 0.6726, 0.8503], ["O", 0.4483, 0.4232, 0.5433], ["Ta", 0.4357, 0.3173, 0.4267], ["O", 0.2193, 0.2237, 0.6603], ["O", 0.1053, 0.177, 0.3963], ["Ta", 0.887, 0.5647, 0.6741], ["O", 0.8409, 0.6701, 0.3803], ["Ta", 0.1539, 0.062, 0.2709], ["O", 0.0424, 0.7085, 0.2995], ["O", 0.4949, 0.0145, 0.4788], ["O", 0.5794, 0.8392, 0.4716], ["O", 0.2558, 0.1014, 0.2233], ["O", 0.5912, 0.6474, 0.8028], ["Ta", 0.0836, 0.5134, 0.4246], ["Ta", 0.2674, 0.3484, 0.5289], ["O", 0.9128, 0.1065, 0.4611], ["O", 0.9342, 0.3331, 0.5579], ["O", 0.4174, 0.1583, 0.4148], ["O", 0.7757, 0.7655, 0.3067], ["O", 0.0116, 0.2452, 0.3209], ["O", 0.193, 0.6524, 0.3757], ["O", 0.5997, 0.4913, 0.8729], ["Si", 0.4254, 0.9578, 0.6103], ["O", 0.1137, 0.2666, 0.8768], ["O", 0.8563, 0.2292, 0.884], ["O", 0.5202, 0.7755, 0.3279], ["O", 0.3774, 0.733, 0.5189], ["O", 0.5917, 0.432, 0.3865], ["O", 0.6479, 0.7202, 0.3875], ["Ta", 0.6065, 0.9711, 0.5156], ["O", 0.0007, 0.7101, 0.6395], ["Ta", 0.9132, 0.1433, 0.2727], ["O", 0.5825, 0.5721, 0.6219], ["O", 0.6529, 0.0315, 0.7374], ["O", 0.2536, 0.3971, 0.5935], ["O", 0.8252, 0.7603, 0.5838], ["O", 0.0009, 0.5851, 0.7972], ["Si", 0.6035, 0.4485, 0.6232], ["Ta", 0.0522, 0.4462, 0.7551], ["O", 0.8343, 0.8688, 0.8593], ["Ta", 0.0832, 0.8802, 0.4945], ["Ta", 0.4868, 0.8968, 0.7267], ["O", 0.3691, 0.4989, 0.6802], ["O", 0.5112, 0.5316, 0.4507], ["Ta", 0.5292, 0.6535, 0.673], ["Ta", 0.9281, 0.2451, 0.5014], ["O", 0.3828, 0.214, 0.8955], ["O", 0.9364, 0.8857, 0.6583], ["Ta", 0.0155, 0.8518, 0.6046], ["O", 0.8655, 0.2401, 0.2367], ["Si", 0.9614, 0.6773, 0.4089], ["Ta", 0.6671, 0.821, 0.8318], ["O", 0.3461, 0.3544, 0.379], ["O", 0.2861, 0.5014, 0.3226], ["O", 0.2653, 0.1935, 0.5618], ["O", 0.152, 0.6044, 0.4781], ["O", 0.7709, 0.9926, 0.2934], ["O", 0.5875, 0.6578, 0.5245], ["O", 0.3934, 0.6574, 0.4129], ["O", 0.028, 0.9426, 0.5442], ["O", 0.313, 0.505, 0.4991], ["O", 0.8795, 0.0203, 0.7118], ["H", 0.0479, 0.6987, 0.2655], ["H", 0.4028, 0.0562, 0.2368], ["H", 0.8311, 0.2517, 0.2073], ["H", 0.524, 0.0776, 0.2598], ["H", 0.5736, 0.4116, 0.8883], ["H", 0.347, 0.1248, 0.9004], ["H", 0.9251, 0.4644, 0.897], ["H", 0.7739, 0.1542, 0.8814]]}, "definitions": "The barrier for holes is the channel's valence edge less the insulator's, and that for electrons is the insulator's conduction edge less the channel's. By our own rule, the glass's valence edge passes over one filled level for every 20 anions, which in oxides usually puts it 0.2 to 0.7 eV under the highest, and with nitrogen can put it further. Its conduction edge passes over up to as many empty levels that are spread over fewer than ten atoms.", "run_times": ["r²SCAN and HSE06 on the channel in our DFT code, 2 runs (3 to 12 atoms): 17 to 235 s each on 16 vCPUs (AMD EPYC, Intel Xeon).", "melt, quench and vibrations of the glass with PET-MAD, 6 runs (100 atoms): 1,555 to 1,980 s each on 4 vCPUs (AMD EPYC).", "r²SCAN relaxation of the glass in our DFT code, 6 runs (100 atoms): 198 to 371 s each on 16 vCPUs (AMD EPYC, Intel Xeon).", "levels of the glass in our DFT code, once with HSE06 and twice with dielectric-dependent PBE0, 6 runs (100 atoms): 230 to 503 s each on 16 vCPUs (AMD EPYC, Intel Xeon).", "melt and quench of the film with PET-MAD, 16 runs (150 atoms): 1,159 to 2,894 s each on 4 vCPUs (AMD EPYC, Intel Xeon).", "relaxation of the sheet on the film with PET-MAD and D3, 16 runs (186 atoms): 396 to 979 s each on 4 vCPUs (AMD EPYC, Intel Xeon).", "r²SCAN+rVV10 relaxation of the stack in our DFT code, 16 runs (186 atoms): 117 to 529 s each on 16 vCPUs (AMD EPYC, Intel Xeon)."]}